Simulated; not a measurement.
{"material": "Ag(111) on BaO(001) (rock salt structure)", "family": "metal films on oxides and halides", "design": {"metal": "Ag(111)", "substrate": "BaO(001)"}, "interface": "Ag(111) on BaO(001) (rock salt structure)", "metal_structure": "fcc", "model": "A clean film on a clean face, at 0 K. It is strained to a common cell with at least six of its atoms to a layer, and never to a smaller one or a multiple of that, even where the two lattices match, so it usually meets the face at many different sites. The work of adhesion is the work to part them, or twice the metal's surface energy if that is less. The contact angle follows from it by the Young–Dupré equation.", "method": "r²SCAN+rVV10 with PAW at 450 eV, in the DFT code. The learned potential PET-MAD searched for the face's reconstruction and the film's placing, and DFT relaxed the lowest that it found, with the ceramic's lower half held and the film's outer layers rigid. There is no dipole correction. Each material's crystal and surface energy, and an insulator's band edges, were calculated once beforehand, and aren't among this design's timed runs.", "check_against_measurements": {"summary": "The work of adhesion was compared with published wetting, mostly read at second hand (Harding 1970, Ogino 1973, Li 1992, Gladkikh 2015, and others). Nearly all is of liquid drops, whose works were divided by 0.78, the median ratio of the liquids' measured tensions to the calculated surface energies. On 46 pairs, changes were 0.73 J/m² off, against 0.84 for predicting none, but changes of substrate alone were no better than predicting none, and Fe, Co and Ni on silica came out about 1 J/m² too low. So the least change is supported only for a change of metal. A single contact angle, fitted to all pairs, does better, at 0.60. Pairs that reacted in the laboratory were left out, though some are allowed here, such as Ti on MgO. The angle was not scored, and the height and the barrier are unchecked. Three pairs that were found later, on Y₂O₃ and BaTiO₃, were missed by 0.4 to 0.6 J/m², and leave those figures nearly as they are. Only 16 of the listed crystals were compared, so the rest are unchecked, as are films of Sb, Bi and compounds.", "properties": {"work of adhesion": {"bar": "missed, with an error in a change of 0.73 J/m² where at most 0.45 was allowed, and 73% of signs right where 80% were needed", "least_change_taken_as_resolved": "0.8 J/m²"}}, "failed": {"a work of adhesion's change between two substrates": "an error in a change of 0.68 J/m², against a bar of 0.45 and 0.60 for predicting no change"}}, "work_of_adhesion_J_per_m2": 0.65, "work_to_part_J_per_m2": 0.65, "work_to_part_before_sides_relax_J_per_m2": 0.78, "work_to_part_by_PET_MAD_J_per_m2": 0.39, "given_back_as_sides_relax_J_per_m2": {"film": 0.08, "ceramic": 0.05}, "contact_angle_degrees": 119, "metal_surface_energy_J_per_m2": 1.24, "ceramic_surface_energy_mean_of_both_faces_J_per_m2": 0.56, "first_layer_above_highest_ceramic_atom_angstrom": 2.99, "first_layer_to_nearest_ceramic_atom": {"Ag–Ba": {"least_angstrom": 3.41, "mean_angstrom": 3.63, "film_atoms": 15, "film_atoms_near_the_least": 13, "near_means_within_angstrom": 0.35}, "Ag–O": {"least_angstrom": 2.22, "mean_angstrom": 3.71, "film_atoms": 15, "film_atoms_near_the_least": 1, "near_means_within_angstrom": 0.35}}, "in_the_top_angstrom_of_a_cell_of_the_bare_face": "1 Ba and 1 O", "area_angstrom2": 106.6, "film_principal_strains": [0.0132, -0.0251], "angle_as_laid_between_film_shortest_in_plane_bond_and_face_shortest_repeat_degrees": 5.2, "k_mesh": [3, 2, 1], "electron_barrier_with_HSE06_edges_eV": 2.34, "ceramic_HSE06_gap_on_its_mesh_eV": 3.27, "barrier_range_over_the_middle_atoms_eV": 0.64, "barrier_definition": "The bulk's HSE06 conduction edge, lined up on the electrostatic potential at the slab's middle atoms, less the slab's r²SCAN+rVV10 Fermi level. The range is the span of those atoms' line-ups. That span is between single sites of a thin, relaxed slab, and isn't the mean's error. In 173 test designs the innermost atoms alone moved the mean by at most about 0.25 eV.", "bulk_HSE06_and_r2SCAN_edges_seconds_on_16_CPUs": 16, "structure_relaxed_by_PET_MAD": {"cell_angstrom": [[3.902, 7.803, 0.0], [-11.705, 3.902, 0.0], [0.0, 0.0, 26.983]], "elements": ["Ba", "Ba", "Ba", "Ba", "Ba", "Ba", "Ba", "O", "O", "O", "O", "O", "O", "O", "Ba", "Ba", "Ba", "Ba", "Ba", "Ba", "Ba", "O", "O", "O", "O", "O", "O", "O", "Ba", "Ba", "Ba", "Ba", "Ba", "Ba", "Ba", "O", "O", "O", "O", "O", "O", "O", "Ag", "Ag", "Ag", "Ag", "Ag", "Ag", "Ag", "Ag", "Ag", "Ag", "Ag", "Ag", "Ag", "Ag", "Ag", "Ag", "Ag", "Ag", "Ag", "Ag", "Ag", "Ag", "Ag", "Ag", "Ag", "Ag", "Ag", "Ag", "Ag", "Ag", "Ag", "Ag", "Ag", "Ag", "Ag", "Ag", "Ag", "Ag", "Ag", "Ag", "Ag", "Ag", "Ag", "Ag", "Ag", "Ag", "Ag", "Ag", "Ag", "Ag", "Ag", "Ag", "Ag", "Ag", "Ag", "Ag", "Ag", "Ag", "Ag", "Ag"], "positions_angstrom": [[-5.854, 5.848, 5.5], [-5.854, 9.75, 5.5], [-1.952, 5.848, 5.5], [-1.952, 9.75, 5.5], [-9.756, 5.848, 5.5], [1.949, 5.848, 5.5], [-1.952, 1.947, 5.5], [-7.83, 7.787, 5.596], [3.875, 7.787, 5.596], [-3.928, 7.787, 5.596], [-7.83, 3.886, 5.596], [-0.027, 3.886, 5.596], [-0.027, 7.787, 5.596], [-3.928, 3.886, 5.596], [-7.803, 3.902, 8.231], [-7.803, 7.803, 8.231], [-3.902, 3.902, 8.231], [-3.902, 7.803, 8.231], [0.0, 0.0, 8.231], [0.0, 3.902, 8.231], [0.0, 7.803, 8.231], [-5.852, 5.852, 8.231], [-5.852, 9.754, 8.231], [-1.951, 5.852, 8.231], [-5.852, 1.951, 8.231], [-9.754, 5.852, 8.231], [1.951, 5.852, 8.231], [-1.951, 1.951, 8.231], [-5.844, 5.817, 11.022], [-5.809, 9.683, 11.051], [-1.956, 5.874, 11.023], [-1.952, 9.746, 11.043], [-9.7, 5.893, 11.034], [1.903, 5.827, 11.026], [-1.997, 2.014, 11.06], [-7.791, 7.796, 10.843], [-11.683, 3.916, 11.192], [-3.897, 7.812, 10.851], [-7.824, 3.909, 10.853], [0.004, 3.954, 10.844], [0.035, 7.837, 10.847], [-3.889, 3.906, 10.854], [-4.298, 2.095, 14.384], [-3.015, 4.674, 14.297], [-5.864, 4.44, 14.375], [-8.712, 4.17, 14.212], [-1.691, 7.3, 14.361], [-4.549, 7.074, 14.265], [-7.427, 6.808, 14.274], [-10.298, 6.477, 14.393], [-1.416, 2.306, 14.424], [-3.27, 9.641, 14.398], [-6.16, 9.426, 14.427], [-8.988, 9.124, 14.364], [-0.144, 4.916, 14.261], [-7.718, 11.708, 13.52], [1.15, 7.557, 14.263], [-2.79, 1.406, 16.762], [-1.479, 4.029, 16.736], [-4.342, 3.767, 16.76], [-7.214, 3.505, 16.751], [-0.162, 6.615, 16.721], [-3.049, 6.359, 16.724], [-5.902, 6.119, 16.717], [-8.751, 5.838, 16.718], [-11.623, 5.568, 16.749], [-1.746, 8.955, 16.77], [-4.615, 8.702, 16.764], [-7.479, 8.446, 16.765], [-10.329, 8.185, 16.745], [-6.169, 11.084, 16.69], [-8.989, 10.821, 16.654], [-1.261, 0.736, 19.13], [0.04, 3.337, 19.13], [-2.822, 3.077, 19.13], [-5.683, 2.817, 19.13], [1.34, 5.938, 19.13], [-1.521, 5.678, 19.13], [-4.382, 5.418, 19.13], [-7.243, 5.158, 19.13], [-10.105, 4.898, 19.13], [-0.22, 8.279, 19.13], [-3.082, 8.019, 19.13], [-5.943, 7.759, 19.13], [-8.804, 7.499, 19.13], [-4.642, 10.36, 19.13], [-7.504, 10.1, 19.13], [-4.209, 2.123, 21.482], [-2.908, 4.724, 21.482], [-5.769, 4.464, 21.482], [-8.631, 4.204, 21.482], [-1.608, 7.325, 21.482], [-4.469, 7.065, 21.482], [-7.33, 6.805, 21.482], [-10.191, 6.545, 21.482], [-1.348, 2.383, 21.482], [-3.168, 9.666, 21.482], [-6.03, 9.406, 21.482], [-8.891, 9.146, 21.482], [-0.047, 4.984, 21.482], [-7.59, 11.747, 21.482], [1.254, 7.585, 21.482]]}, "structure_relaxed_by_DFT": {"cell_angstrom": [[3.902, 7.803, 0.0], [-11.705, 3.902, 0.0], [0.0, 0.0, 26.983]], "elements": ["Ba", "Ba", "Ba", "Ba", "Ba", "Ba", "Ba", "O", "O", "O", "O", "O", "O", "O", "Ba", "Ba", "Ba", "Ba", "Ba", "Ba", "Ba", "O", "O", "O", "O", "O", "O", "O", "Ba", "Ba", "Ba", "Ba", "Ba", "Ba", "Ba", "O", "O", "O", "O", "O", "O", "O", "Ag", "Ag", "Ag", "Ag", "Ag", "Ag", "Ag", "Ag", "Ag", "Ag", "Ag", "Ag", "Ag", "Ag", "Ag", "Ag", "Ag", "Ag", "Ag", "Ag", "Ag", "Ag", "Ag", "Ag", "Ag", "Ag", "Ag", "Ag", "Ag", "Ag", "Ag", "Ag", "Ag", "Ag", "Ag", "Ag", "Ag", "Ag", "Ag", "Ag", "Ag", "Ag", "Ag", "Ag", "Ag", "Ag", "Ag", "Ag", "Ag", "Ag", "Ag", "Ag", "Ag", "Ag", "Ag", "Ag", "Ag", "Ag", "Ag", "Ag"], "positions_angstrom": [[-5.854, 5.848, 5.5], [-5.854, 9.75, 5.5], [-1.952, 5.848, 5.5], [-1.952, 9.75, 5.5], [-9.756, 5.848, 5.5], [1.949, 5.848, 5.5], [-1.952, 1.947, 5.5], [-7.83, 7.787, 5.596], [3.875, 7.787, 5.596], [-3.928, 7.787, 5.596], [-7.83, 3.886, 5.596], [-0.027, 3.886, 5.596], [-0.027, 7.787, 5.596], [-3.928, 3.886, 5.596], [-7.803, 3.902, 8.231], [-7.803, 7.803, 8.231], [-3.902, 3.902, 8.231], [-3.902, 7.803, 8.231], [0.0, 0.0, 8.231], [0.0, 3.902, 8.231], [0.0, 7.803, 8.231], [-5.852, 5.852, 8.231], [-5.852, 9.754, 8.231], [-1.951, 5.852, 8.231], [-5.852, 1.951, 8.231], [-9.754, 5.852, 8.231], [1.951, 5.852, 8.231], [-1.951, 1.951, 8.231], [-5.842, 5.832, 11.005], [-5.802, 9.697, 11.03], [-1.958, 5.878, 11.009], [-1.946, 9.758, 11.02], [-9.698, 5.888, 11.016], [1.897, 5.82, 11.02], [-1.992, 2.013, 11.032], [-7.811, 7.764, 10.857], [-11.705, 3.894, 11.274], [-3.927, 7.772, 10.872], [-7.843, 3.868, 10.86], [-0.004, 3.917, 10.858], [0.017, 7.796, 10.858], [-3.904, 3.879, 10.865], [-4.343, 2.116, 14.354], [-3.06, 4.689, 14.29], [-5.917, 4.461, 14.342], [-8.777, 4.192, 14.238], [-1.738, 7.317, 14.335], [-4.593, 7.09, 14.254], [-7.473, 6.827, 14.254], [-10.345, 6.511, 14.366], [-1.46, 2.32, 14.401], [-3.317, 9.663, 14.36], [-6.208, 9.439, 14.405], [-9.038, 9.137, 14.357], [-0.193, 4.939, 14.268], [-7.754, 11.715, 13.495], [1.106, 7.574, 14.24], [-2.813, 1.41, 16.695], [-1.504, 4.032, 16.679], [-4.368, 3.771, 16.696], [-7.237, 3.512, 16.691], [-0.184, 6.624, 16.662], [-3.069, 6.365, 16.667], [-5.925, 6.124, 16.654], [-8.776, 5.847, 16.657], [-11.645, 5.57, 16.683], [-1.771, 8.962, 16.696], [-4.638, 8.707, 16.695], [-7.501, 8.45, 16.706], [-10.353, 8.191, 16.694], [-6.192, 11.085, 16.647], [-9.011, 10.831, 16.596], [-1.232, 0.721, 19.032], [0.069, 3.322, 19.032], [-2.792, 3.062, 19.032], [-5.654, 2.802, 19.032], [1.369, 5.923, 19.032], [-1.492, 5.663, 19.032], [-4.353, 5.403, 19.032], [-7.214, 5.143, 19.032], [-10.075, 4.883, 19.032], [-0.191, 8.264, 19.032], [-3.052, 8.004, 19.032], [-5.914, 7.744, 19.032], [-8.775, 7.484, 19.032], [-4.613, 10.345, 19.032], [-7.474, 10.085, 19.032], [-4.18, 2.108, 21.385], [-2.879, 4.709, 21.385], [-5.74, 4.449, 21.385], [-8.601, 4.189, 21.385], [-1.578, 7.31, 21.385], [-4.44, 7.05, 21.385], [-7.301, 6.79, 21.385], [-10.162, 6.53, 21.385], [-1.318, 2.368, 21.385], [-3.139, 9.651, 21.385], [-6.0, 9.391, 21.385], [-8.862, 9.131, 21.385], [-0.018, 4.969, 21.385], [-7.561, 11.732, 21.385], [1.283, 7.57, 21.385]]}, "notes_on_the_results": {"warnings": ["The ceramic's top, from which the height is taken, is at its highest O, and 0.31 Å above the bare face's. Of the atoms in its outer 1 Å, 1 of 7 O has risen by 0.40 Å. The rest have kept their heights within 0.1 Å."]}, "run_times": ["search of a film's placings with PET-MAD (102 atoms): 88 s on 16 vCPUs (AMD EPYC).", "r²SCAN+rVV10 relaxation of a slab, 5 runs (42 to 102 atoms): 54 to 403 s each on 16 vCPUs (AMD EPYC, Intel Xeon).", "r²SCAN+rVV10 levels of a slab (102 atoms): 114 s on 16 vCPUs (AMD EPYC)."]}